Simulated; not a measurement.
{"formula": "AgGa4Sn", "space_group": "C2/m", "property": "optical response and colour of a metal", "method": {"name": "r²SCAN", "program": "dft", "known_error": "In our tests on 21 metals, its reflectance near 633 nm missed the measured one by 4 percentage points in the median, but by 19 to 28 in copper, TiN and AuAl₂, and in an earlier test by 38 in VN."}, "notes": ["The spectrum is that of independent particles, without local fields or spin–orbit coupling. The free electrons' damping isn't calculated, but taken as 0.1 eV. The transitions between bands are smeared by 0.1 eV, and their lifetimes, which would smooth peaks and dips, are left out.", "A reflectance is a flat surface's at normal incidence, and the colour is that of its mirror reflection in daylight. They and ε are means over polarisations. The film is free-standing and has that mean ε, and the sunlight is AM1.5G. The sphere is far smaller than the wavelength, and a value for a range is a mean over photon energy.", "The lowest plasmon is taken as the first energy at which ε₁ rises through zero with an ε₂ under 2, or under 5 if that zero is sharp. The strongest peak of energy loss can lie far higher. Over 8 eV ε₁ often grazes zero, so the plasmon can be many eV wide, and another zero could have counted. Its energy hasn't been tested against measurement.", "The remaining notes are on the crystal's structure and ground state.", "r²SCAN puts grey tin, the reference for Sn, about 0.1 eV per atom too far below white tin, the metal (against the real difference in Mehl et al., arXiv:2010.07168). So a metal's formation energy can be about 0.1 eV too high for each Sn atom, as our fit to measured intermetallics also finds, with a wide scatter. That changes its energy above the hull only where elemental Sn is a competing phase."], "values": {"unscreened_plasma_energy_of_free_electrons_eV": 6.54, "least_unscreened_plasma_energy_over_polarisations_eV": 5.8, "polarisation_of_plasmon_and_onset": "in the direction in which the crystal conducts best", "lowest_plasmon_eV": 13.26, "interband_onset_eV": null, "reflectance_percent": {"450 nm": 80, "550 nm": 79, "633 nm": 80, "650 nm": 80}, "permittivity_at_633_nm": {"ε1": -31, "ε2": 30}, "interband_ε2": {"0.5 eV": 105, "0.75 eV": 99, "1 eV": 76, "1.25 eV": 62, "1.5 eV": 52, "2 eV": 28, "3 eV": 9.8, "5 eV": 3.0}, "plasmonic_quality_−ε1/ε2_at_633_nm": 1.0, "colour_CIELAB": {"L*": 91, "a*": 1, "b*": 0, "C*": 1}, "sunlight_absorbed_by_an_opaque_piece_percent": 20, "daylight_through_a_10_nm_film_percent": 12, "width_of_hyperbolic_range_eV": 0.0, "absorption_of_a_small_sphere_in_water_um2_per_um3": {"400 to 700 nm": 6.8, "700 to 1350 nm": 1.9}, "mean_interband_ε2_from_800_to_2500_nm": 78}, "structure": {"cell": {"a": 6.942, "b": 5.033, "c": 7.128, "beta": 91.67}, "sites": [["Ag", "2a", 0, 0, 0], ["Ga", "4i", 0.123, 0, 0.3486], ["Ga", "4i", 0.3516, 0, 0.8786], ["Sn", "2d", 0, 0.5, 0.5]], "relaxed_in": "r²SCAN", "starting_structure": "a calculated one from the Alexandria database"}, "ground_state": {"method": "r²SCAN", "program": "dft", "energy_above_hull_meV_per_atom": 132, "magnetic_order": "none"}, "notes_on_the_results": {"notes": ["The free electrons' plasma energy is 6.54 eV (7.4 along b, 6.4 at 14° from a and 5.8 at 12° from c). The plasmon is given for light polarised in the direction in which the crystal conducts best. With the transitions between bands, the lowest plasmon lies at 13.26 eV, where that polarisation's ε₁ rises through zero and ε₂, with the free electrons' part, is 0.32.", "For light polarised in the direction in which the crystal conducts best, the ε₂ of the transitions between bands is already over 1 at 0.3 eV, the lowest energy that is looked at, so no onset is given. A clear window, in which it stays under 1 just above the plasmon, is looked for only where the plasmon lies under 5 eV.", "At 633 nm, depending on the polarisation, the reflectance runs from 77 to 86%, a contrast of 9 points.", "The absorption of a small sphere of it in water has no strong, clear peak between 0.5 and 5 eV, but rises to 102 μm² per μm³ by 5 eV. The sphere's plasmon needs ε₁ near −3.5 and a small ε₂."]}, "run_times": {"this_property": ["r²SCAN single point with independent-particle optics (6 atoms, 486 k-points, 82 bands, k·p interpolation between the k-points): 81 s on 4 vCPUs (AMD EPYC)."]}}